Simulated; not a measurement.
{"formula": "V3Ge", "space_group": "P4/mmm", "property": "orbital make-up of the electronic states", "method": {"name": "r²SCAN, with Löwdin's projections of the states", "program": "our DFT code", "known_error": "In our tests on 61 crystals, our DFT code and VASP agreed within 0.05 eV on a centre and 1 point on a share nine times in ten, but another choice of orbitals often changes a share by 10 to 60% of itself, and typically moves a centre by 0.1 eV, or by 0.3 for an early metal's d and 0.7 for a metal's p."}, "notes": ["Our DFT code projects the states on free atoms' orbitals, made orthogonal by Löwdin's method, and our own script averages over energy, so counts and shares are approximate.", "A shell's centre is the mean energy of the middle 80% of its filled states, over all its element's atoms, and its marks are the means around their 10% and 90% points. Its count includes its share of the bonds, so a formally empty shell has one too.", "Energies are from the Fermi level, and states are counted down to −17 eV. A shell may have gaps between its marks, so its centre is a mean and needn't be a level. Weight in a distant band can pull a mark far out, and the centre too.", "Densities of states are of both spins, and are converged to about 5%, except beside narrow peaks and in dips. Those at the Fermi level are averaged over about 0.1 eV, so beside a steep edge they take in its tail.", "The rest of the states lies in shells that aren't named, such as most elements' outer s, or in no orbital, as between the atoms. Most metals' empty p shells aren't projected on, so their neighbours' counts and shares take in part of that weight.", "The remaining notes are on the crystal's structure and ground state.", "r²SCAN can give a metal moments that are too large, or that the real one lacks, and can choose the wrong order."], "caution": "The crystal's structure or ground state is in some doubt; see the notes after the results.", "structure": {"cell": {"a": 4.032, "c": 3.304}, "sites": [["V", "1a", 0, 0, 0], ["V", "2e", 0, 0.5, 0.5], ["Ge", "1c", 0.5, 0.5, 0]], "relaxed_in": "r²SCAN", "starting_structure": "a calculated one from the Alexandria database"}, "values": {"filled_shells": {"V 3d": {"electrons_per_atom": 4.0, "centre_eV": -1.73, "lower_mark_eV": -4.0, "upper_mark_eV": -0.5}, "Ge 4s": {"electrons_per_atom": 1.3, "centre_eV": -9.9, "lower_mark_eV": -10.9, "upper_mark_eV": -7.2}, "Ge 4p": {"electrons_per_atom": 3.2, "centre_eV": -3.94, "lower_mark_eV": -5.7, "upper_mark_eV": -1.7}}, "states_at_the_fermi_level_per_eV_per_atom": 0.9, "mean_states_per_eV_per_atom_in_ranges_from_the_fermi_level": {"−1.5 to 0 eV": 1.08, "−0.3 to 0 eV": 0.69, "0 to 0.3 eV": 0.7, "0 to 1.5 eV": 0.86}, "shares_at_the_fermi_level_percent": {"V 3d": 88, "Ge 4p": 4, "the rest": 8}, "states_at_the_fermi_level_per_eV_per_atom_of_its_element": {"V 3d": 1.06, "Ge 4s": 0.008, "Ge 4p": 0.13}}, "ground_state": {"method": "r²SCAN", "program": "our DFT code", "energy_above_hull_meV_per_atom": 80, "magnetic_order": "antiferromagnetic"}, "notes_on_the_results": {"notes": ["Within 1.5 eV of the Fermi level the density of states, per eV and atom and averaged over about 0.1 eV, is highest (1.55) at −1.10 eV. It stays above half of that from −1.93 to −0.58 eV, which reaches beyond those 1.5 eV. Within 1.5 eV of the Fermi level it is lowest (0.51) at +0.45 eV.", "The remaining notes are on the crystal's structure and ground state.", "The crystal lies 80 meV per atom above another structure of this formula, a measured one (COD 1538974) in space group Pm-3n."]}, "run_times": {"this_property": ["Our DFT code, r²SCAN single point with density of states (8 atoms, 486 k-points, 2,560-point k-mesh for the density of states, spin-polarised): 24 s on 16 vCPUs (AMD EPYC)."]}}